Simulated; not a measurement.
{"formula": "Ti5Ni3", "space_group": "I4/mcm", "property": "plasma frequency and Fermi velocity", "method": {"name": "r²SCAN", "program": "The DFT code and BoltzTraP2 26.3.1", "known_error": "In our tests on 28 metals, its plasma frequencies missed the measured ones by 13% in the median and were mostly too high, most of all in the magnets Fe and FeSn, at 1.7 and 2.6 times the measured."}, "notes": ["BoltzTraP2 interpolated the bands from 4305 irreducible k-points. The sums over the Fermi surface are at 300 K, without spin–orbit coupling. The plasma frequency is Drude's, unscreened. All electrons are taken to have one mean free path λ, which isn't calculated. Correlations that make electrons heavier are left out."], "caution": "The crystal's structure or ground state is in some doubt; see the notes after the results.", "structure": {"cell": {"a": 9.745, "c": 4.823}, "sites": [["Ti", "4b", 0, 0.5, 0.25], ["Ti", "16k", 0.0791, 0.2144, 0], ["Ni", "4a", 0, 0, 0.25], ["Ni", "8h", 0.1699, 0.6699, 0]], "relaxed_in": "r²SCAN", "starting_structure": "a calculated one from the Open Quantum Materials Database"}, "values": {"plasma_frequency_eV": 2.16, "rms_fermi_velocity_1e5_m_per_s": 1.36, "resistivity_times_mean_free_path_1e-16_ohm_m2": 16.6, "lowest_plasma_frequency_eV": 1.73, "highest_plasma_frequency_eV": 2.83, "resistivity_times_mean_free_path_along_best_axis_1e-16_ohm_m2": 10.9, "resistivity_times_mean_free_path_along_worst_axis_1e-16_ohm_m2": 22.5}, "ground_state": {"method": "r²SCAN", "program": "dft", "energy_above_hull_meV_per_atom": 50, "magnetic_order": "none"}, "notes_on_the_results": {"notes": ["The plasma frequency is 1.73 eV in the ab plane and 2.83 along c, with a root mean square of 2.16. On their own k-mesh, these sums have 1.38 states per eV and atom at the Fermi level.", "The resistivity times λ is 22.5 × 10⁻¹⁶ Ω m² in the ab plane and 10.9 along c, with a harmonic mean of 16.6.", "The remaining notes are on the crystal's structure and ground state.", "Another structure of this formula, one from Alexandria in space group P4/mmm, lies 25 meV per atom below the crystal."]}, "run_times": {"this_property": ["r²SCAN single point with band energies, 18 runs (16 atoms, 192 k-points): from 14 s (bands at 42 k-points) to 1.8 min (bands at 717 k-points) on 16 vCPUs (Intel Xeon), summing to 15 min.", "BoltzTraP2, band interpolation and Boltzmann transport, 5 runs (16 atoms, 16 bands): from 5 s (42 irreducible k-points) to 30 s (1,595 irreducible k-points) on 4 vCPUs (AMD EPYC), summing to 57 s.", "BoltzTraP2, band interpolation and Boltzmann transport (16 atoms, 16 bands, 4,305 irreducible k-points): 93 s on 32 vCPUs (Intel Xeon).", "Together these used 4.8 vCPU-hours."]}}